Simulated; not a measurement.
{"formula": "SiO2", "space_group": "P2_13", "property": "band gap", "method": {"name": "HSE06, without phonons or spin–orbit coupling, but for the values that name the coupling", "program": "dft"}, "caution": "The crystal's structure or ground state is in some doubt; see the notes after the results.", "structure": {"cell": {"a": 7.095}, "sites": [["Si", "4a", 0.0214, 0.0214, 0.0214], ["Si", "4a", 0.2823, 0.2823, 0.2823], ["O", "4a", 0.1517, 0.1517, 0.1517], ["O", "12b", 0.0412, 0.6393, 0.6627]], "relaxed_in": "r²SCAN", "starting_structure": "a calculated one from the Alexandria database"}, "values": {"band_gap_eV": 7.58, "gap_type": "direct", "valence_top_at": "Γ", "conduction_bottom_at": "Γ", "least_direct_gap_eV": 7.58, "band_gap_with_spin_orbit_eV": 7.58}, "measured": ["Measured on SiO2 (phase not stated): band gap 9.0 eV (300 K).", "Measured on SiO2 (amorphous): band gap 8.8 eV (photoconductivity threshold taken as the gap).", "Measured on SiO2 (P42/mnm): optical gap 8.75 eV (single crystal, 290 K, optical absorption threshold).", "Measured on SiO2 (P3221): optical gap 9.65 eV (low-loss EELS onset)."], "ground_state": {"method": "r²SCAN", "program": "dft", "energy_above_hull_meV_per_atom": 11, "band_gap_eV": 6.41, "magnetic_order": "none"}, "notes_on_the_results": {"notes": ["The valence bands are as high at R, to within 0.01 eV.", "Spin–orbit coupling doesn't change the gap in r²SCAN on this structure, and so is taken not to change HSE06's.", "The remaining notes are on the crystal's structure and ground state.", "The crystal lies 11 meV per atom above another structure of this formula, a measured one (COD 9005017) in space group P3_221."], "on_the_method": {"known_error": "In our tests on 19 crystals other than halides to which it gave over 6 eV, HSE06 missed the measured gap, mostly an edge of absorption, by 0.65 eV on average, and was usually too narrow."}}, "run_times": {"this_property": ["HSE06 single point with band energies (24 atoms, 3×3×3 k-mesh, bands at 3 k-points): 12 s on 16 vCPUs (AMD EPYC).", "r²SCAN+SOC single point with band energies (24 atoms, 32 k-points, with a search for the band edges over many further k-points): 21 s on 16 vCPUs (AMD EPYC).", "Together these used 8.8 vCPU-minutes.", "Of these, the runs added for a study of the band edges with spin–orbit coupling (methods run: r²SCAN+SOC) used 5.6 vCPU-minutes.", "A calculation may also rest on runs that weren't added for it."]}}